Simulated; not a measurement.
{"formula": "Fe3Al2Ge", "space_group": "P6_3/mmc", "property": "magnetic moments under pressure", "method": {"name": "r²SCAN, from cells of slightly less and more volume with the shape and atoms relaxed, at 0 K", "program": "dft", "known_error": "In our tests of r²SCAN on three strongly magnetic metals, the net moment's fall with pressure was within 12% of the measured one in two of them, but three times too small in YFe₂, and in 29 crystals whose d ln m/d ln V was 1 or more, another meta-GGA found no magnetic order in half, and typically differed by a factor of two in the rest."}, "notes": ["The remaining notes are on the crystal's structure and ground state.", "r²SCAN puts the magnetic metals Cr, Fe and Co too low in energy beside many of their compounds, so one that has been made can seem unstable, most of all where that element is among its competing phases.", "r²SCAN can give a metal moments that are too large, or that the real one lacks, and can choose the wrong order."], "structure": {"cell": {"a": 4.905, "c": 7.535}, "sites": [["Fe", "6h", 0.1727, 0.3454, 0.25], ["Al", "4f", "1/3", "2/3", 0.5646], ["Ge", "2a", 0, 0, 0]], "relaxed_in": "r²SCAN", "starting_structure": "a calculated one from the Alexandria database"}, "values": {"log_moment_slope_with_log_volume": 1.03, "hydrostatic_bulk_modulus_GPa": 142}, "ground_state": {"method": "r²SCAN", "program": "dft", "energy_above_hull_meV_per_atom": 52, "magnetic_order": "antiferromagnetic"}, "notes_on_the_results": {"notes": ["With 2% less and more volume (steps of 0.02 in ln V), and the shape and atoms relaxed, in the same magnetic order, the pressure changes by +2.97 and −2.72 GPa, which is a bulk modulus of 142 GPa. Each 1% of volume changes a by 0.34% and c by 0.32%.", "The integral of the spin density's size, which is 1.31 μB per atom, changes by −2.11% when squeezed and by +1.99% when stretched, so d ln m/d ln V is 1.03."]}, "run_times": {"this_property": ["r²SCAN relaxation in a fixed cell, 5 runs (12 atoms, 700 k-points, spin-polarised): from 19 s (1 step) to 47 s (4 steps) on 16 vCPUs (AMD EPYC), summing to 2.4 min."]}}